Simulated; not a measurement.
{"material": "amorphous SiO₂/largely crystalline HfO₂ with an oxide layer of 75% Mo and 25% V", "family": "dipole layers between amorphous silica and largely crystalline hafnia", "design": {"dopant": "V", "codopant": "Mo", "share": 75}, "added_cations_1e14_per_cm2": {"Mo": 5.44, "V": 1.81}, "method": "Learned potentials made this structure. NEP89 quenched the two films, and PET-MAD relaxed them, and then, with every mass set to 25 u, melted the middle of the stack at 5000 K, held it at 3200 K for 4.5 ps, cooled it to 1400 K in 9 ps and then to 100 K, and relaxed it. r²SCAN at 500 eV (PAW, Γ point, dipole correction) then relaxed it for up to 12 steps, towards 0.12 eV/Å. Atoms tagged 0 stayed where the potentials put them, and those tagged 2 moved as one body. The undoped stacks' and crystalline oxides' values were calculated beforehand in the DFT code, with the same PAW files. A threshold shift is the vacuum step of a blank, which is the same stack with a layer of HfO₂, less this stack's.", "check_against_measurements": "This method missed its check: for six elements, differences between mean shifts were 0.32 V off, where 0.25 was allowed and predicting no change gives 0.44. That supports a large change's direction, and not its size. The other quantities are unchecked. No measured shift was compared for Mo. No measured shift was compared for V.", "limits": "There is no silicon channel, gate metal or fixed charge, and the layer was put at the interface by hand. The potentials have no explicit long-range electrostatics. PET-MAD's energies favour large dipoles more than r²SCAN's do, so it probably exaggerates differences between layers. The slab's free faces can set its gap. The melt's height is fixed by an assumed volume for each oxide, which the added thickness mostly repeats.", "note": "This is one small glass. Its step scatters from glass to glass by 0.6 to 1.2 V, depending on the layer, so only the mean of many is a prediction. A state's shares are as the DFT code divides it among the atoms, and another division would give other shares.", "zero_of_the_shifts": "The blank only adds HfO₂ to HfO₂, which should shift nothing, yet its vacuum step lies 0.26 ± 0.05 V from that of the stack with no layer, for an unknown cause. So the zero of these shifts is unsure by about that much, and those from the blank were mostly more negative than the measured ones. This layer's mean shift is negative from the blank and positive from the stack with no layer, so the calculation doesn't show which way it moves a threshold.", "threshold_shift_of_all_cells_V": {"mean": -0.216, "standard_error": 0.086, "cells": 121, "mean_from_the_stack_with_no_layer": 0.033}, "r2SCAN": {"vacuum_step_hafnia_less_silica_eV": -1.792, "slab_gap_eV": 2.157, "highest_filled_state_shares": {"O": 0.96, "Si": 0.0, "Hf": 0.04, "V": 0.0, "Mo": 0.0}, "lowest_empty_state_shares": {"O": 0.37, "Si": 0.0, "Hf": 0.04, "V": 0.01, "Mo": 0.57}, "threshold_shift_V": -0.132, "largest_force_left_eV_per_angstrom": 0.117, "dopants": {"Mo": {"effective_coordination_number": 4.04, "oxygen_bond_angstrom": 1.794, "share_of_its_oxygens_on_Si": 0.08, "share_of_its_oxygens_on_Hf": 0.64}, "V": {"effective_coordination_number": 3.79, "oxygen_bond_angstrom": 1.731, "share_of_its_oxygens_on_Si": 0.22, "share_of_its_oxygens_on_Hf": 0.56}}, "Si_O_Si_bridges": 46, "oxygens_on_one_Si": 4, "O_O_bonds": 0}, "structure_from_the_learned_potentials": {"cell_angstrom": [10.5, 10.5, 31.0], "elements": "O O O O O Si O Si O O O O Si O Si O Si O Si O O O O Si O Si Si Si O Si O O O Si O Si Si O Si Si O O Si O O Si O Si O O O O O O O Si Si O O O O Si O O O O O O Si O O Si O O O O Hf O Hf Hf Hf Hf O O O O O O O Hf O O O O O O Hf O Hf Hf O O O O O O Hf O O O O Hf O Hf O O O Hf O Hf O O O O Hf O O O O O Hf Hf Hf O O Hf Hf O O Hf O Hf Hf Hf O O O O O O O V Mo O Mo O O Mo O O O O O V O O O O Mo O Mo O Mo O O", "tags": "1110100010101001100111111110100100011111110100100011001110100000010000101121112222212122212111212212111121221121212122222211221222121111121121121111111111111111111111111111111", "positions_angstrom": [[4.186, 1.923, 10.262], [2.135, 7.926, 10.15], [6.093, 5.139, 11.627], [7.817, 4.798, 8.18], [0.252, 4.104, 12.231], [1.522, 1.25, 6.429], [5.402, 3.393, 7.923], [4.64, 0.647, 6.56], [4.684, 7.937, 13.993], [2.52, 8.545, 5.609], [4.097, 4.724, 9.953], [1.077, 5.396, 6.909], [4.436, 0.467, 9.606], [9.558, 6.74, 8.141], [8.636, 4.002, 7.023], [9.408, 0.93, 9.291], [2.318, 0.335, 12.903], [3.071, 0.876, 6.315], [10.462, 2.067, 8.782], [3.839, 0.773, 12.556], [1.714, 6.827, 14.107], [7.602, 6.636, 10.065], [5.443, 10.108, 10.545], [10.08, 5.494, 11.643], [9.655, 1.494, 11.793], [1.025, 8.392, 11.264], [6.469, 0.096, 11.722], [1.106, 8.886, 6.326], [8.62, 5.706, 12.351], [4.436, 5.568, 5.928], [0.708, 10.421, 5.866], [0.678, 2.714, 10.085], [4.964, 9.688, 5.926], [10.241, 6.297, 6.721], [1.336, 2.779, 5.823], [6.178, 8.369, 13.618], [4.498, 4.895, 11.511], [7.916, 10.217, 11.157], [4.574, 2.03, 11.843], [9.371, 0.24, 10.766], [3.651, 6.106, 12.175], [9.714, 5.127, 10.096], [2.011, 4.146, 6.456], [10.341, 9.421, 10.775], [1.316, 8.785, 7.953], [4.153, 4.334, 8.407], [1.536, 1.706, 12.472], [5.995, 3.208, 6.398], [0.04, 7.7, 5.943], [4.352, 5.691, 7.548], [4.987, 3.689, 19.325], [1.79, 0.965, 18.255], [7.597, 3.036, 6.293], [9.241, 5.176, 6.054], [3.025, 10.21, 9.495], [0.399, 2.555, 11.682], [7.268, 6.237, 11.616], [9.753, 3.099, 7.764], [6.755, 7.543, 12.371], [5.626, 4.54, 5.533], [3.855, 8.33, 7.848], [4.02, 8.399, 6.218], [4.667, 7.1, 5.482], [5.421, 1.825, 5.794], [1.115, 1.322, 7.974], [1.833, 9.392, 12.303], [2.792, 3.655, 7.809], [5.012, 0.698, 8.144], [2.661, 8.774, 8.87], [3.067, 4.83, 5.414], [4.192, 3.511, 12.309], [8.626, 5.834, 9.109], [9.856, 7.119, 14.98], [5.719, 0.418, 21.898], [2.201, 2.004, 25.585], [0.731, 8.786, 16.7], [3.942, 4.44, 21.439], [5.598, 3.145, 21.678], [7.451, 8.402, 25.158], [2.199, 5.815, 24.063], [0.45, 8.403, 25.161], [0.451, 3.151, 25.16], [7.451, 6.928, 23.77], [4.569, 8.773, 19.498], [0.45, 9.653, 23.576], [5.123, 3.899, 16.51], [0.451, 1.68, 23.77], [5.702, 7.256, 25.584], [0.451, 4.403, 23.578], [7.28, 4.467, 21.539], [9.198, 9.696, 25.531], [3.916, 0.892, 20.122], [7.326, 0.333, 19.975], [6.013, 1.01, 18.118], [9.2, 2.004, 25.584], [9.198, 0.067, 22.012], [3.951, 8.401, 25.161], [7.45, 1.679, 23.77], [0.02, 10.349, 18.041], [5.7, 5.815, 24.062], [10.118, 8.676, 19.167], [7.754, 2.914, 20.271], [5.691, 5.689, 21.938], [7.328, 5.856, 20.025], [2.2, 7.255, 25.586], [2.382, 3.19, 21.24], [5.699, 0.566, 24.06], [9.2, 7.254, 25.586], [5.689, 8.39, 21.744], [2.191, 0.314, 21.903], [3.948, 4.401, 23.579], [0.61, 4.682, 21.318], [7.45, 9.652, 23.574], [1.924, 1.492, 20.239], [3.948, 9.651, 23.577], [2.266, 8.393, 21.132], [2.198, 9.696, 25.534], [2.2, 0.566, 24.061], [0.451, 6.929, 23.771], [9.2, 0.567, 24.059], [5.7, 2.006, 25.585], [5.7, 4.447, 25.536], [5.386, 6.346, 18.029], [9.18, 5.135, 21.877], [7.45, 3.151, 25.161], [3.95, 1.679, 23.771], [7.637, 5.4, 15.439], [3.95, 6.928, 23.774], [7.448, 4.402, 23.577], [2.197, 4.446, 25.537], [7.512, 9.522, 21.52], [9.201, 5.816, 24.061], [5.717, 7.121, 20.223], [5.987, 8.935, 17.163], [8.485, 7.085, 17.505], [0.242, 9.186, 21.362], [3.942, 9.633, 21.366], [9.2, 4.445, 25.534], [7.286, 8.437, 19.5], [4.046, 8.336, 17.542], [5.701, 9.697, 25.534], [5.771, 1.699, 20.256], [9.077, 7.03, 19.593], [3.95, 3.151, 25.162], [0.379, 6.939, 11.725], [6.165, 1.682, 11.97], [9.682, 4.995, 18.939], [2.846, 2.387, 16.028], [0.001, 2.941, 20.295], [0.346, 0.246, 20.076], [6.257, 9.902, 13.166], [2.184, 6.729, 19.985], [2.244, 0.835, 16.207], [3.095, 7.367, 16.046], [1.235, 7.242, 15.903], [3.462, 10.073, 16.911], [7.172, 8.158, 14.909], [6.952, 10.002, 18.213], [0.394, 6.767, 20.677], [8.483, 10.19, 17.391], [2.334, 0.082, 14.492], [7.488, 3.914, 17.936], [1.747, 5.142, 19.56], [3.485, 6.581, 13.902], [3.983, 5.29, 14.629], [3.929, 6.186, 20.274], [9.59, 2.002, 18.032], [2.376, 7.568, 18.558], [8.275, 6.931, 15.748], [2.28, 5.629, 22.027], [9.122, 3.304, 19.055], [0.454, 0.81, 16.189], [5.788, 4.535, 17.892], [0.838, 5.907, 16.835], [8.937, 8.069, 21.449]]}, "structure_after_r2SCAN": {"cell_angstrom": [10.5, 10.5, 31.0], "elements": "O O O O O Si O Si O O O O Si O Si O Si O Si O O O O Si O Si Si Si O Si O O O Si O Si Si O Si Si O O Si O O Si O Si O O O O O O O Si Si O O O O Si O O O O O O Si O O Si O O O O Hf O Hf Hf Hf Hf O O O O O O O Hf O O O O O O Hf O Hf Hf O O O O O O Hf O O O O Hf O Hf O O O Hf O Hf O O O O Hf O O O O O Hf Hf Hf O O Hf Hf O O Hf O Hf Hf Hf O O O O O O O V Mo O Mo O O Mo O O O O O V O O O O Mo O Mo O Mo O O", "tags": "1110100010101001100111111110100100011111110100100011001110100000010000101121112222212122212111212212111121221121212122222211221222121111121121121111111111111111111111111111111", "positions_angstrom": [[4.181, 1.862, 10.339], [2.147, 7.945, 10.173], [6.128, 5.058, 11.59], [7.817, 4.798, 8.18], [0.265, 4.11, 12.227], [1.522, 1.25, 6.429], [5.402, 3.393, 7.923], [4.64, 0.647, 6.56], [4.605, 7.918, 14.044], [2.52, 8.545, 5.609], [4.088, 4.678, 9.965], [1.077, 5.396, 6.909], [4.449, 0.446, 9.613], [9.558, 6.74, 8.141], [8.636, 4.002, 7.023], [9.408, 0.936, 9.308], [2.289, 0.349, 12.993], [3.071, 0.876, 6.315], [10.462, 2.067, 8.782], [3.831, 0.761, 12.703], [1.721, 6.829, 14.236], [7.61, 6.633, 10.089], [5.456, 10.071, 10.547], [10.098, 5.506, 11.644], [9.666, 1.496, 11.81], [1.048, 8.411, 11.299], [6.479, 0.035, 11.74], [1.106, 8.886, 6.326], [8.641, 5.71, 12.361], [4.436, 5.568, 5.928], [0.708, 10.421, 5.866], [0.677, 2.712, 10.088], [4.964, 9.688, 5.926], [10.241, 6.297, 6.721], [1.336, 2.779, 5.823], [6.129, 8.302, 13.68], [4.529, 4.829, 11.514], [7.94, 10.193, 11.189], [4.578, 1.97, 11.917], [9.384, 0.245, 10.782], [3.679, 6.052, 12.177], [9.722, 5.141, 10.1], [2.011, 4.146, 6.456], [10.379, 9.446, 10.802], [1.316, 8.785, 7.953], [4.153, 4.334, 8.407], [1.546, 1.712, 12.475], [5.995, 3.208, 6.398], [0.04, 7.7, 5.943], [4.352, 5.691, 7.548], [4.752, 3.621, 19.624], [1.573, 0.84, 18.5], [7.597, 3.036, 6.293], [9.241, 5.176, 6.054], [3.03, 10.208, 9.49], [0.408, 2.559, 11.685], [7.272, 6.194, 11.63], [9.753, 3.099, 7.764], [6.688, 7.42, 12.464], [5.626, 4.54, 5.533], [3.855, 8.33, 7.848], [4.02, 8.399, 6.218], [4.667, 7.1, 5.482], [5.421, 1.825, 5.794], [1.115, 1.322, 7.974], [1.84, 9.392, 12.378], [2.792, 3.655, 7.809], [5.012, 0.698, 8.144], [2.661, 8.774, 8.87], [3.067, 4.83, 5.414], [4.224, 3.471, 12.348], [8.626, 5.834, 9.109], [9.788, 7.087, 15.172], [5.468, 0.303, 22.179], [1.949, 1.869, 25.87], [0.659, 8.668, 16.922], [3.703, 4.327, 21.721], [5.358, 3.03, 21.965], [7.198, 8.267, 25.443], [1.947, 5.68, 24.348], [0.198, 8.268, 25.446], [0.198, 3.016, 25.445], [7.199, 6.794, 24.055], [4.349, 8.715, 19.786], [0.198, 9.518, 23.861], [4.838, 3.943, 16.799], [0.199, 1.545, 24.055], [5.449, 7.122, 25.869], [0.199, 4.268, 23.862], [7.044, 4.357, 21.806], [8.946, 9.561, 25.816], [3.666, 0.801, 20.419], [7.093, 0.236, 20.272], [5.776, 0.912, 18.418], [8.947, 1.869, 25.869], [8.951, -0.029, 22.295], [3.699, 8.267, 25.446], [7.197, 1.544, 24.055], [-0.168, 10.237, 18.274], [5.447, 5.68, 24.347], [9.959, 8.56, 19.393], [7.505, 2.837, 20.49], [5.455, 5.571, 22.219], [7.105, 5.771, 20.308], [1.948, 7.12, 25.871], [2.134, 3.088, 21.477], [5.447, 0.431, 24.344], [8.948, 7.12, 25.87], [5.446, 8.282, 22.031], [1.905, 0.201, 22.165], [3.696, 4.266, 23.864], [0.364, 4.585, 21.593], [7.198, 9.518, 23.859], [1.676, 1.39, 20.488], [3.696, 9.517, 23.862], [2.01, 8.298, 21.381], [1.946, 9.562, 25.819], [1.947, 0.432, 24.346], [0.198, 6.795, 24.056], [8.948, 0.432, 24.344], [5.448, 1.871, 25.87], [5.447, 4.312, 25.821], [5.157, 6.316, 18.362], [8.938, 4.999, 22.168], [7.198, 3.016, 25.446], [3.698, 1.544, 24.056], [7.617, 5.351, 15.581], [3.698, 6.793, 24.059], [7.196, 4.267, 23.862], [1.945, 4.311, 25.822], [7.277, 9.412, 21.803], [8.948, 5.681, 24.346], [5.485, 7.021, 20.512], [5.8, 8.855, 17.413], [8.313, 7.056, 17.681], [0.007, 9.128, 21.622], [3.692, 9.534, 21.643], [8.947, 4.31, 25.818], [7.057, 8.349, 19.763], [3.858, 8.303, 17.824], [5.448, 9.562, 25.818], [5.533, 1.591, 20.543], [8.861, 6.955, 19.789], [3.698, 3.016, 25.446], [0.403, 6.95, 11.755], [6.166, 1.611, 12.02], [9.449, 4.944, 19.122], [2.575, 2.327, 16.319], [-0.269, 2.876, 20.536], [0.062, 0.182, 20.316], [6.255, 9.815, 13.171], [1.945, 6.611, 20.251], [2.04, 0.744, 16.382], [3.017, 7.292, 16.313], [1.192, 7.163, 16.065], [3.273, 10.019, 17.107], [7.07, 8.095, 15.012], [6.737, 9.916, 18.499], [0.143, 6.623, 20.926], [8.279, 10.142, 17.7], [2.171, 0.165, 14.6], [7.224, 3.892, 18.173], [1.516, 5.027, 19.811], [3.453, 6.545, 13.877], [3.991, 5.308, 14.672], [3.693, 6.085, 20.584], [9.373, 2.001, 18.219], [2.198, 7.45, 18.84], [8.188, 6.9, 15.904], [2.028, 5.516, 22.304], [8.886, 3.256, 19.278], [0.255, 0.683, 16.417], [5.532, 4.502, 18.2], [0.793, 5.799, 16.952], [8.724, 7.992, 21.668]]}, "run_times": ["melt and quench of 2 cells with the learned potential PET-MAD, 64 runs (175 atoms): 3,344 to 6,126 s each on 4 vCPUs (AMD EPYC, Intel Xeon).", "r²SCAN relaxation, 128 runs (175 atoms): 108 to 1,922 s each on 16 vCPUs (AMD EPYC, Intel Xeon).", "HSE06 single point, 3 runs (175 atoms): 608 to 1,364 s each on 16 vCPUs (AMD EPYC, Intel Xeon)."]}